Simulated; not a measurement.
{"formula": "V2O5", "space_group": "Pmmn", "property": "point defect", "of": {"defect": "Ti on V's site"}, "method": {"name": "r²SCAN+rVV10 supercell at one k-point, searched from several starting structures in PBEsol, relaxed in VASP, given its energies by single points in our DFT code, corrected for its size, and set against HSE06's band edges, with VASP's changes of energy in a larger supercell of 224 atoms", "program": "VASP 6.6.1 for the supercells' structures, with our DFT code for their energies, our DFT code for the band edges and the permittivity, and pydefect 0.10.1 for the correction", "known_error": "Twenty-four acceptors' levels were 0.26 eV from measured ones on average, and mostly too deep; formation energies were 0.5 eV off for Schottky and Frenkel pairs, nearly all in halides, and a like calculation of neutral oxygen vacancies was 0.8 eV off; those tests had no larger supercell, with which 21 acceptors' error fell from 0.22 to 0.16 eV. All those tests but the oxygen vacancies' had VASP's energies for the supercells, and not our DFT code's. The cells weren't relaxed again in our DFT code, which would usually change the energies only slightly. A capture's relaxation and emission peak are more sensitive to that."}, "notes": ["Charges from +3 to −1 were calculated, in a supercell of 112 atoms whose images lie 11.0 Å apart. There, at one mean-value k-point, away from Γ, VASP relaxed 29 defect structures with PBEsol, and then, with r²SCAN+rVV10, the best at each charge that the defect held. A relaxation stops, often at its first step in the second functional, once it is predicted to gain under 4 meV more in the first or 8 meV in the second, and that gain is counted. One that runs out of steps may have up to 50 meV left. The size correction (after Kumagai and Oba) uses a static permittivity of 5 to 27 by axis.", "Where Ti has a partly filled d or f shell, its levels are less sure, since r²SCAN misplaces such a shell.", "This Ti has no valence electron left to give once the defect's charge is −1, so at +1 the further holes are on the host's atoms. Only the nearest neighbours are listed, so longer bonds may be left out. In such a compound of V, HSE06's gap may be too wide as well as too narrow, and the levels' depths err with it. The edges' error also passes into the formation energies of charged states, and of those with a shallow or localised carrier.", "The remaining notes are on the crystal's structure and ground state.", "A real form can lie above another if it is made at high pressure or temperature. DFT can also misrank two forms, as r²SCAN puts rutile above anatase, and hcp Co above bcc.", "In our tests on thirteen oxides of pentavalent V, the gap in r²SCAN was from 13% narrower than the measured one to 30% wider, and more often wider."], "caution": "The crystal's structure or ground state is in some doubt; see the notes after the results.", "structure": {"origin_choice": 2, "cell": {"a": 3.535, "b": 11.564, "c": 4.222}, "sites": [["V", "4e", 0.25, 0.1018, 0.1118], ["O", "2a", 0.25, 0.25, 1.0064], ["O", "4e", 0.25, 0.1032, 0.4852], ["O", "4e", 0.25, 0.5687, 0.9962]], "relaxed_in": "r²SCAN+rVV10", "starting_structure": "a calculated one from the Materials Project"}, "values": {"host_band_gap_eV": 3.26, "stable_charges": [2, 1, -1], "transition_levels": [{"charges": "+2/+1", "above_valence_band_eV": 1.3, "below_conduction_band_eV": 1.97}, {"charges": "+1/-1", "above_valence_band_eV": 1.56, "below_conduction_band_eV": 1.71}], "formation_energy_with_fermi_level_at_valence_band_top_eV": {"+3": -0.24, "+2": -0.85, "+1": 0.45, "0": 2.26, "-1": 3.56}, "formation_energy_with_fermi_level_in_mid_gap_eV": 1.93, "growth_for_these_energies": {"favours_the_defect": "most", "chemical_potentials_from_elements_at_0_K_eV": {"Ti": -7.94, "V": -5.98}, "in_equilibrium_with": ["solid V₃O₇ from the Materials Project", "solid TiO₂ from the Materials Project"]}, "unpaired_electrons": {"+2": 1, "+1": 0, "-1": 0}, "capture_of_a_carrier": {"charge_before": 0, "captures": "electron", "zero_phonon_line_eV": 1.96, "relaxation_energy_eV": 1.19, "mean_phonon_energy_meV": 71, "huang_rhys_factor": 16.7, "classical_barrier_to_nonradiative_capture_eV": 0.12, "emission_peak_if_radiative_eV": 0.77, "emission_width_at_300_K_eV": 0.73}}, "ground_state": {"method": "r²SCAN+rVV10", "program": "our DFT code", "energy_above_hull_meV_per_atom": 13, "magnetic_order": "none"}, "notes_on_the_results": {"notes": ["Aligned by the mean electrostatic potential, HSE06's valence-band top lies 0.66 eV below r²SCAN+rVV10's, and its conduction-band bottom 0.59 eV above r²SCAN+rVV10's, whose gap is 2.01 eV with the supercell's settings. Unless it is said below, a deep level stays put while those edges move, so its depth changes by that edge's shift.", "The formation energies and levels are from single points in our DFT code with r²SCAN+rVV10, at the same k-point, on the structures that VASP relaxed: the perfect cell's and the defect's at charges of +3, +2, +1, 0 and −1. The elements' energies are our DFT code's too, as the chemical potentials are. The structures, the spins, the orbitals that decide which states count, the changes in the larger supercell and the relaxation that follows a capture are VASP's. So are r²SCAN's own gap and band edges above.", "With r²SCAN+rVV10, VASP also relaxed the states that are stable or nearly so in a larger supercell, of 224 atoms whose images lie 14.3 Å apart, and corrected them likewise. That changed their energies by +0.02 eV at +2, 0.00 eV at +1, −0.01 eV at 0 and +0.03 eV at −1. The results include those changes, while the structures, the relaxation that follows a capture and any other state's energy are the first cell's. Counting from the valence-band top, the first cell alone gave (+2/+1) at 1.32 eV; (+1/−1) at 1.54 eV.", "The level (+1/−1) takes more than one electron at once (negative U), and there the charge 0 lies 0.25 eV higher.", "At a charge of −1, it has 4 O at 1.68 to 1.95 Å, where V had 4 O at 1.58 to 1.87 Å. At a charge of +1, it has 6 O at 1.88 to 1.98 Å, where V had 5 O at 1.58 to 2.03 Å, and lies 0.7 Å off the site, and one O atom has moved 1.1 Å off its site, and two O have formed a bond of 1.45 Å. At a charge of +2, with one unpaired electron and 88% of the atoms' spin on two O, it has 6 O at 1.86 to 2.07 Å, where V had 5 O at 1.58 to 2.03 Å, and lies 0.9 Å off the site, and one O atom has moved 1.2 Å off its site, and two O have formed a bond of 1.34 Å.", "At a charge of +3 it or the atoms near it can rearrange, but the best such structure that was found misses being stable by 0.61 eV where it comes nearest: it has 3 O at 1.67 to 2.03 Å, where V had 4 O at 1.58 to 1.87 Å (of which 2 O are now 2.14 to 2.68 Å away), and lies 1.3 Å off the site, and one O atom has moved 2.4 Å towards the defect's site, and two O have formed a bond of 1.43 Å.", "At a charge of 0 the defect can capture an electron from the conduction-band bottom, which frees 1.96 eV. The atoms then move, by 2.6 amu^½ Å in mass-weighted distance, and give 1.19 eV to phonons, so the emission peaks at 0.77 eV. Of that relaxation, 0.22 eV is the correction for the cell's size, mostly for the ions' polarisation beyond it. The motion and its forces are only those within the cell. By the forces that set off that motion, the phonons' mean energy is 71 meV, and so the Huang–Rhys factor is 17. That makes the band 0.69 eV wide at half its height in the cold, and 0.73 eV at 300 K. The two states' parabolas cross 0.12 eV up, which is the classical barrier to capture without light. Any error in HSE06's gap passes into these energies. This capture is at the level (0/−1), 1.30 eV above the valence-band top and 1.96 eV below the conduction-band bottom. That isn't among the levels above, since the state at a charge of 0 misses being stable by 0.25 eV where it comes nearest. In that state, with one unpaired electron and 66% of the atoms' spin on one O, it has 5 O at 1.81 to 2.03 Å, where V had 5 O at 1.58 to 2.03 Å. Stiff modes rule the phonons' mean energy, so the Huang–Rhys factor is a lower bound. This isn't the light of a transition within Ti's own d or f shells, which wasn't calculated. In our tests in GaN, this method's emission peaks were 0.15 to 0.9 eV too low.", "O₂ is taken as no richer than at 1000 K and 1 bar, and all else is at 0 K. With the Fermi level less than 0.42 eV above the valence-band top its energy is below zero, so it would form until it had pushed the Fermi level back.", "The remaining notes are on the crystal's structure and ground state.", "The crystal's relaxation moved far from the starting structure.", "The crystal lies 13 meV per atom above another structure of this formula, one from our own calculations in space group P4/n."]}, "run_times": {"this_property": ["Our DFT code, r²SCAN single point, 2 runs (14 atoms): 8 s (48 k-points) and 14 s (224 k-points) on 4 vCPUs (AMD EPYC).", "Our DFT code, r²SCAN single point with band energies (14 atoms, 48 k-points, bands at 97 k-points): 6 s on 16 vCPUs (AMD EPYC).", "Our DFT code, r²SCAN single point with band energies, 3 runs (14 atoms): from 8 s (48 k-points, bands at 8 k-points) to 13 s (120 k-points, bands at 4 k-points) on 4 vCPUs (AMD EPYC), summing to 31 s.", "Our DFT code, HSE06 single point with band energies (14 atoms, 64 k-points, bands at 3 k-points): 50 s on 16 vCPUs (AMD EPYC).", "Our DFT code, r²SCAN DFPT Γ-point phonons, permittivity and Born charges with their ground state (14 atoms, 100 k-points, further k-points of its own for the field's response): 26 s on 16 vCPUs (AMD EPYC).", "pydefect, finite-size charge corrections, 36 runs: 2 to 4 s each on 4 vCPUs, summing to 1.8 min.", "Our DFT code, r²SCAN+rVV10 single point, 6 runs (112 atoms, 1 k-point): from 38 s (charged cell) to 1.7 min on 4 vCPUs (Intel Xeon), summing to 6.7 min.", "Our DFT code, r²SCAN+rVV10 single point with band energies (14 atoms, 120 k-points, bands at 4 k-points): 16 s on 4 vCPUs (Intel Xeon).", "Its runs, timed or not, include those on the perfect crystal, and any on an element, but not those behind its hull of competing phases."]}}